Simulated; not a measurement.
{"formula": "LiH", "space_group": "Fm-3m", "property": "the elastic constants, and the bulk, shear and Young's moduli", "method": {"name": "small strains, starting from the crystal as relaxed in RPBE", "program": "our DFT code", "run_in": "RPBE", "as_run": ["Our DFT code strained the relaxed crystal, in RPBE."], "in_general": "The cell is strained slightly along each independent direction, its atoms are relaxed, and the elastic constants are read from the stresses, in the ground state's own method and magnetic order. The moduli are Hill's means for a dense polycrystal at 0 K. They say how a perfect crystal gives at first, and nothing of when it yields or breaks. Our DFT code, VASP or ABINIT gives the forces and stresses, and our own scripts fit the constants to them. Outside our DFT code they also relax the atoms, and they correct VASP's stress for its cutoff."}, "notes": ["Our DFT code strained the relaxed crystal, in RPBE."], "structure": {"cell": {"a": 4.067}, "sites": [["Li", "4a", 0, 0, 0], ["H", "4b", 0.5, 0.5, 0.5]], "relaxed_in": "RPBE", "starting_structure": "a measured one, of the deuterated compound, from the Crystallography Open Database"}, "values": {"bulk_modulus_in_GPa": 34, "shear_modulus_in_GPa": 39, "Young's_modulus_in_GPa": 85}, "notes_on_the_results": {"notes": ["Elastic constants in GPa (atoms relaxed under strains of about 1%): C₁₁ = 74.1, C₁₂ = 13.7, C₄₄ = 46.6.", "A polycrystal, by Hill's mean: bulk modulus 33.9 GPa, shear modulus 39.2 GPa, Young's modulus 84.8 GPa, Poisson's ratio 0.08."]}, "run_times": {"this_calculation": ["Our DFT code, RPBE relaxation in a fixed cell for the elastic constants, 2 runs (2 atoms, 10×10×10 k-mesh, 1 step): 1 s each on 4 vCPUs (Intel Xeon)."]}}